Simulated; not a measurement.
{"formula": "Ca2MgSi2O7", "space_group": "P-42_1m", "property": "relaxed structure and ground state", "method": {"name": "RPBE", "program": "dft", "in_general": "The crystal is relaxed with density functional theory in a plane-wave PAW code, using RPBE, a GGA functional, with spin. DFT starts from a learned potential's guess (PET-MAD or PET-OMat) where that lies near the starting structure, and from the starting structure too where the guess goes far. A few collinear magnetic orders are tried wherever a moment survives, and the relaxation keeps the starting symmetry unless such an order lowers it. All this is at 0 K, for perfectly ordered crystals, without zero-point energy, spin–orbit coupling, a Hubbard U or long-range dispersion forces."}, "structure": {"cell": {"a": 7.99, "c": 5.132}, "sites": [["Ca", "4e", 0.1734, 0.6734, 0.5017], ["Mg", "2a", 0, 0, 0], ["Si", "4e", 0.3593, 0.8593, 0.0705], ["O", "2c", 0, 0.5, 0.815], ["O", "4e", 0.3553, 0.8553, 0.7549], ["O", "8f", 0.0819, 0.1857, 0.7819]], "relaxed_in": "RPBE", "starting_structure": "a calculated one from the Materials Project", "before_relaxation": {"space_group": "P-42_1m", "cell": {"a": 7.908, "c": 5.053}, "sites": [["Ca", "4e", 0.1699, 0.6699, 0.4973], ["Mg", "2a", 0, 0, 0], ["Si", "4e", 0.3591, 0.8591, 0.0693], ["O", "2c", 0, 0.5, 0.8135], ["O", "4e", 0.3573, 0.8573, 0.7495], ["O", "8f", 0.082, 0.1848, 0.7809]]}}, "values": {"volume_Å3_per_atom": 13.65, "density_g_per_cm3": 2.76, "formation_energy_eV_per_atom": -2.806, "band_gap_eV": 4.55, "least_direct_gap_eV": 4.98, "magnetic_order": "none"}, "notes_on_the_results": {"notes": ["Relaxed Ca₂MgSi₂O₇: space group P-42_1m, 24 atoms in the primitive cell, 13.65 Å³ per atom, 2.76 g/cm³", "Neighbours: Ca has 8 O at 2.43 to 2.87 Å. Mg has 4 O at 1.97 Å [MgO₄ tetrahedron]. Si has 4 O (1 at 1.62, 2 at 1.65 and 1 at 1.70 Å) [SiO₄ tetrahedron, angles 102 to 117°]. O1 has 2 Si at 1.70 Å (139° apart) and 2 Ca at 2.53 Å. O2 has 1 Si at 1.62 Å and 3 Ca (1 at 2.43 and 2 at 2.87 Å). O3 has 1 Si at 1.65 Å, 1 Mg at 1.97 Å and 2 Ca at 2.44 and 2.74 Å. The shortest Ca–Si distance is 3.05 Å, Mg–Si 3.10 Å, Si–Si 3.18 Å, Ca–Mg 3.91 Å and Ca–Ca 3.92 Å.", "Formation energy: −2.806 eV per atom, from fcc Ca (space group Fm-3m), hcp Mg (space group P6_3/mmc), Si (space group Fd-3m) and O₂ molecules.", "Magnetism: no moments survive from a start with parallel spins.", "Band gap (RPBE): 4.55 eV, indirect, from Z to Γ. The least direct gap is 4.98 eV, at Γ."]}, "run_times": {"this_calculation": ["The learned potential PET-MAD, first guess at the structure, which DFT may not use (24 atoms): 12 s on 4 vCPUs (Intel Xeon).", "RPBE single point, 2 runs (24 atoms): 16 s (128 k-points) and 38 s (45 k-points, spin-polarised) on 4 vCPUs.", "RPBE relaxation (24 atoms, 45 k-points, 9 steps): 70 s on 4 vCPUs (AMD EPYC).", "RPBE single point with band energies, 2 runs (24 atoms, 24 k-points): 18 s (bands at 13 k-points) and 41 s (bands at 38 k-points) on 4 vCPUs (Intel Xeon).", "Together these used 13 vCPU-minutes."]}}